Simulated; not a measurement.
{"formula": "La2MgIr3Sn4", "space_group": "P-4m2", "property": "relaxed structure and formation energy", "method": {"name": "r²SCAN", "program": "dft", "known_error": "On alloys and other crystals with few anions or none in our tests, it missed measured formation enthalpies by 0.05 eV per atom and volumes by 1.5% on average. Its competing phases and elements may have used any of our builds. Put on one zero, their energies agreed within 0.13 meV per atom in nine of ten, but about one magnetic run in fifty ended in another state."}, "notes": ["A learned potential took the relaxation's first steps, and DFT finished it. No distortion of lower symmetry was looked for, except any that an order of spins or orbitals brings, so the crystal may be unstable against one.", "The values with spin–orbit coupling rest on a further run, with no atom moved. All the others leave it out.", "The hull is built from a list of measured and predicted phases of these elements, in the same method. Most of those were relaxed by a learned potential and then loosely by DFT, which in a few left the potential's cell as it was.", "In our tests the cohesive energies of 22 transition metals missed by 0.4 eV per atom on average, and a compound carries its elements' errors in proportion.", "The states at the Fermi level are averaged over about 0.1 eV.", "A label such as Ir1 counts that element's sites, in the structure's order.", "The formation energy is relative to double hcp La, hcp Mg, fcc Ir and grey Sn.", "Our list of phases has no other structure of this formula, so none was compared.", "r²SCAN puts grey tin, the reference for Sn, about 0.1 eV per atom too far below white tin, the metal (against the real difference in Mehl et al., arXiv:2010.07168). So a metal's formation energy can be about 0.1 eV too high for each Sn atom, as our fit to measured intermetallics also finds, with a wide scatter. That changes its energy above the hull only where elemental Sn is a competing phase."], "structure": {"cell": {"a": 4.499, "c": 11.241}, "sites": [["La", "2g", 0, 0.5, 0.2607], ["Mg", "1a", 0, 0, 0], ["Ir", "1b", 0.5, 0.5, 0], ["Ir", "2g", 0, 0.5, 0.627], ["Sn", "1c", 0.5, 0.5, 0.5], ["Sn", "1d", 0, 0, 0.5], ["Sn", "2g", 0, 0.5, 0.8589]], "relaxed_in": "r²SCAN", "before_relaxation": {"source": "a calculated one from the Alexandria database", "space_group": "P-4m2", "cell": {"a": 4.52, "c": 11.31}, "sites": [["La", "2g", 0, 0.5, 0.2617], ["Mg", "1a", 0, 0, 0], ["Ir", "1b", 0.5, 0.5, 0], ["Ir", "2g", 0, 0.5, 0.6278], ["Sn", "1c", 0.5, 0.5, 0.5], ["Sn", "1d", 0, 0, 0.5], ["Sn", "2g", 0, 0.5, 0.8589]]}}, "values": {"formation_energy_eV_per_atom": -0.646, "energy_above_hull_meV_per_atom": 64, "cohesive_energy_eV_per_atom": 5.04, "band_gap_eV": 0.0, "states_at_fermi_level_per_eV_per_atom": 0.59, "unenhanced_sommerfeld_coefficient_mJ_per_K2_per_mol_of_atoms": 1.39, "density_g_per_cm3": 9.88, "volume_Å3_per_atom": 22.75, "magnetic_order": "none", "formation_energy_with_spin_orbit_eV_per_atom": -0.639, "band_gap_with_spin_orbit_eV": 0.0, "states_at_fermi_level_with_spin_orbit_per_eV_per_atom": 0.6, "dimensions_of_bonding": 3, "is_polar": false, "nearest_neighbours_Å": {"Ir–Sn": 2.61, "Mg–Sn": 2.75, "La–Ir": 3.42}, "neighbours": {"La": "6 Ir (4 at 3.42 and 2 at 3.69 Å), 8 Sn (4 at 3.45 and 4 at 3.51 Å) and 2 Mg at 3.69 Å", "Mg": "4 Sn at 2.75 Å, 4 Ir at 3.18 Å and 4 La at 3.69 Å", "Ir1": "4 Sn at 2.75 Å, 4 Mg at 3.18 Å and 4 La at 3.69 Å", "Ir2": "5 Sn (1 at 2.61 and 4 at 2.66 Å) and 4 La at 3.42 Å", "Sn1 and Sn2": "4 Ir at 2.66 Å, 4 Sn at 3.18 Å and 4 La at 3.51 Å [distorted cuboctahedron]", "Sn3": "3 Ir (1 at 2.61 and 2 at 2.75 Å), 2 Mg at 2.75 Å and 4 La at 3.45 Å"}, "lowest_mixture_of_other_formulas": [{"formula": "LaIrSn2", "space_group": "Cmcm", "share_of_atoms": 0.6, "formation_energy_eV_per_atom": -0.779, "structure_is_by_analogy": true}, {"formula": "LaIrSn", "space_group": "P-62m", "share_of_atoms": 0.15, "formation_energy_eV_per_atom": -0.883, "structure_is_from": "the Materials Project"}, {"formula": "Mg2Ir3Sn", "space_group": "P-3m1", "share_of_atoms": 0.15, "formation_energy_eV_per_atom": -0.427, "structure_is_by_analogy": true}, {"formula": "Mg2IrSn", "space_group": "P6_3/mmc", "share_of_atoms": 0.1, "formation_energy_eV_per_atom": -0.452, "structure_is_from": "OQMD"}], "energy_above_that_mixture_meV_per_atom": 64}, "notes_on_the_results": {"notes": ["No lower state came from starting with parallel or opposed spins."]}, "run_times": {"relaxation_and_ground_state": ["The learned potential PET-MAD, first guess at the structure, which DFT may not use (10 atoms): 14 s on 4 vCPUs (AMD EPYC).", "r²SCAN single point, 8 runs: from 11 s (10 atoms, 144 k-points, light settings) to 53 s (20 atoms, 72 k-points, spin-polarised, light settings) on 4 vCPUs, summing to 3.5 min.", "r²SCAN single point (20 atoms, 72 k-points, spin-polarised, light settings): 20 s on 16 vCPUs (AMD EPYC).", "r²SCAN relaxation (10 atoms, 196 k-points, 5 steps): 14 s on 16 vCPUs (AMD EPYC).", "r²SCAN single point with band energies (10 atoms, 196 k-points, bands at 121 k-points): 10 s on 16 vCPUs (AMD EPYC).", "r²SCAN single point with density of states (10 atoms, 147 k-points, 1,176-point k-mesh for the density of states): 10 s on 16 vCPUs (AMD EPYC).", "r²SCAN+SOC single point with density of states (10 atoms, 147 k-points, 1,176-point k-mesh for the density of states): 39 s on 16 vCPUs (AMD EPYC).", "Together these used 40 vCPU-minutes."]}}